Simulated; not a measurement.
{"formula": "CsTlCaCl6", "space_group": "P312", "property": "effective masses", "method": {"name": "r²SCAN+rVV10 without spin–orbit coupling or phonons, as the bare bands' conductivity masses, averaged over each edge's carriers at 300 K", "program": "The DFT code and BoltzTraP2 26.3.1", "known_error": "We have no test on bands as narrow as its holes', whose masses depend strongly on the functional, and whose real carriers often hop as small polarons, while in our tests the electrons' masses of 12 semiconductors were 8% off HSE06's."}, "notes": ["A carrier's mass is the harmonic mean over directions.", "The distance to the next band is the least at one k-point, among the states within 0.1 eV of the edge.", "A density-of-states mass gives the effective density of states at 300 K, and can lie under the conductivity mass where a band isn't parabolic.", "Coordinates of k are in the reciprocal axes of the conventional cell.", "The remaining notes are on the crystal's structure and ground state.", "The gap of a halide in r²SCAN+rVV10 is typically 25 to 35% too narrow, by our tests."], "structure": {"cell": {"a": 6.939, "c": 7.551}, "sites": [["Cs", "1a", 0, 0, 0], ["Tl", "1d", "1/3", "2/3", 0.5], ["Ca", "1f", "2/3", "1/3", 0.5], ["Cl", "6l", 0.0132, 0.3801, 0.2977]], "relaxed_in": "r²SCAN+rVV10", "starting_structure": "a calculated one from the Alexandria database"}, "values": {"electron_mass_mₑ": 1.5, "electron_masses_by_direction_mₑ": {"in the ab plane": 1.5, "along c": 1.6}, "electron_density_of_states_mass_mₑ": 1.3, "effective_density_of_conduction_states_at_300_K_per_cm3": 3.8e+19, "conduction_bottom_at": "Γ", "distance_to_the_next_conduction_band_eV": 3.84, "hole_mass_mₑ": 11, "hole_masses_by_direction_mₑ": {"in the ab plane": 9.2, "along c": 16}, "hole_density_of_states_mass_mₑ": 17, "effective_density_of_valence_states_at_300_K_per_cm3": 1.8e+21, "valence_top_at": "near k = (0.23, −0.12, 0.06)", "distance_to_the_next_valence_band_eV": 0.0}, "ground_state": {"method": "r²SCAN+rVV10", "program": "dft", "energy_above_hull_meV_per_atom": 45, "magnetic_order": "none"}, "run_times": {"this_property": ["r²SCAN+rVV10 single point with band energies, 3 runs (9 atoms, 48 k-points): from 11 s (bands at 1 k-point) to 18 s (bands at 42 k-points) on 4 vCPUs, summing to 41 s.", "r²SCAN+rVV10 single point with band energies, 3 runs (9 atoms, 48 k-points): from 6 s (bands at 166 k-points) to 22 s (bands at 320 k-points) on 16 vCPUs, summing to 48 s.", "BoltzTraP2, band interpolation and Boltzmann transport (9 atoms, 9 bands, 217 irreducible k-points): 5 s on 4 vCPUs (AMD EPYC).", "Together these used 16 vCPU-minutes."]}}